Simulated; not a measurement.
{"series": "Capture at the levels of Te_O in bixbyite In₂O₃", "what_changes": "the charge", "about": "These values are gathered from the members' own records, and the series may have further members that aren't given here. A pair of members is compared in the methods that have both. The methods disagree on it if two put it in opposite orders, each by more than any stated margin, and it's otherwise too close to tell if one is within that margin. Signs are counted likewise. A percentage is null where the mean size is within the margin. Agreement between methods doesn't show that they're right.", "quantities": [{"quantity": "the level above the valence band, in eV", "methods_and_checks": ["DFT, in supercells of 120 to 224 sites, with the screened hybrid HSE06, r²SCAN with 1/ε∞ of exact exchange (DD-r²SCAN), the middle-range hybrid HISS and plain r²SCAN. Each has its own band edges and its own curves, along the line between the two charges' minima. A small v is a vacancy. HSE06's levels passed their lab check, missing 55 measured ones, mostly in Si, Ge and GaN, by 0.13 eV on average (10% of the gap), while HISS's and r²SCAN's failed it. HSE06's differences within a host missed by 0.14 eV, nearly their own mean size, its only three in oxides were about 0.4 eV too shallow, and no gate oxide or silicon nitride was checked."], "members": [{"member": "(+4/+3)", "note": "+3 is never the stable charge. Its own record has further notes. In Te_O(+4), Te has left its site. In Te_O(+3), Te has left its site.", "DD-r²SCAN": 2.45, "HISS": 2.6, "r²SCAN": 1.16}, {"member": "(+2/+1)", "note": "+1 is never the stable charge.", "HSE06": 2.31, "DD-r²SCAN": 2.74, "HISS": 2.88, "r²SCAN": 1.52}, {"member": "(+1/0)", "note": "+1 is never the stable charge.", "HSE06": 2.07, "DD-r²SCAN": 2.53, "HISS": 2.47, "r²SCAN": 1.45}]}, {"quantity": "the mean of the two charges' relaxation energies, in eV", "methods_and_checks": ["DFT, in supercells of 120 to 224 sites, with the screened hybrid HSE06, r²SCAN with 1/ε∞ of exact exchange (DD-r²SCAN), the middle-range hybrid HISS and plain r²SCAN. Each has its own band edges and its own curves, along the line between the two charges' minima. A small v is a vacancy. These missed their lab check: 20 in HSE06, mostly in GaN, were too large by 0.17 eV on average (53% of their mean), as an offset and not a factor, though changes within a host were good to 28%."], "members": [{"member": "(+4/+3)", "note": "+3 is never the stable charge. Its own record has further notes. In Te_O(+4), Te has left its site. In Te_O(+3), Te has left its site. HSE06's, DD-r²SCAN's, HISS's and r²SCAN's rest on an extended curve.", "HSE06": 1.16, "DD-r²SCAN": 1.25, "HISS": 1.35, "r²SCAN": 0.98}, {"member": "(+2/+1)", "note": "+1 is never the stable charge. HSE06's, DD-r²SCAN's, HISS's and r²SCAN's rest on an extended curve.", "HSE06": 1.13, "DD-r²SCAN": 1.22, "HISS": 1.3, "r²SCAN": 0.99}, {"member": "(+1/0)", "note": "+1 is never the stable charge. r²SCAN's rests on an extended curve.", "HSE06": 0.97, "DD-r²SCAN": 1.08, "HISS": 1.21, "r²SCAN": 0.8}], "agreement": {"margin": 0.03, "all methods": {"on_each_member's_sign": {"disagree": 0}, "on_each_pair's_order": {"disagree": 0}}, "DD-r²SCAN against HSE06": {"on_each_member's_sign": {"disagree": 0}, "on_each_pair's_order": {"disagree": 0}, "mean_difference": 0.0967, "mean_absolute_difference_as_percent_of_the_mean_size": 8.9, "mean_absolute_difference_in_changes_between_members_as_percent_of_their_mean_size": 10.5}, "HISS against HSE06": {"on_each_member's_sign": {"disagree": 0}, "on_each_pair's_order": {"disagree": 0}, "mean_difference": 0.2, "mean_absolute_difference_as_percent_of_the_mean_size": 18.4, "mean_absolute_difference_in_changes_between_members_as_percent_of_their_mean_size": 36.8}, "r²SCAN against HSE06": {"on_each_member's_sign": {"disagree": 0}, "on_each_pair's_order": {"disagree": 0}, "mean_difference": -0.163, "mean_absolute_difference_as_percent_of_the_mean_size": 15.0, "mean_absolute_difference_in_changes_between_members_as_percent_of_their_mean_size": 21.1}}}, {"quantity": "the classical barrier to capturing an electron, in eV, where the level is in the gap and the curves give one under 2.5", "methods_and_checks": ["DFT, in supercells of 120 to 224 sites, with the screened hybrid HSE06, r²SCAN with 1/ε∞ of exact exchange (DD-r²SCAN), the middle-range hybrid HISS and plain r²SCAN. Each has its own band edges and its own curves, along the line between the two charges' minima. A small v is a vacancy. These missed their lab check: half of 16 in HSE06 were 0.12 to 2.3 eV where the measured activation energy is under 0.09, so a high one doesn't show that the real capture is slow."], "members": [{"member": "(+4/+3)", "note": "+3 is never the stable charge. Its own record has further notes. In Te_O(+4), Te has left its site. In Te_O(+3), Te has left its site. HSE06's, DD-r²SCAN's, HISS's and r²SCAN's rest on an extended curve.", "HSE06": 0.06, "DD-r²SCAN": 0.0, "HISS": 0.03, "r²SCAN": 0.05}, {"member": "(+2/+1)", "note": "+1 is never the stable charge. HSE06's, DD-r²SCAN's, HISS's and r²SCAN's rest on an extended curve.", "DD-r²SCAN": 0.03, "HISS": 0.07}, {"member": "(+1/0)", "note": "+1 is never the stable charge.", "HSE06": 0.06, "DD-r²SCAN": 0.0, "HISS": 0.01}]}, {"quantity": "the classical barrier to capturing a hole, in eV, where the level is in the gap and the curves give one under 2.5", "methods_and_checks": ["DFT, in supercells of 120 to 224 sites, with the screened hybrid HSE06, r²SCAN with 1/ε∞ of exact exchange (DD-r²SCAN), the middle-range hybrid HISS and plain r²SCAN. Each has its own band edges and its own curves, along the line between the two charges' minima. A small v is a vacancy. These missed their lab check: half of 16 in HSE06 were 0.12 to 2.3 eV where the measured activation energy is under 0.09, so a high one doesn't show that the real capture is slow."], "members": [{"member": "(+4/+3)", "note": "+3 is never the stable charge. Its own record has further notes. In Te_O(+4), Te has left its site. In Te_O(+3), Te has left its site.", "r²SCAN": 0.0}, {"member": "(+2/+1)", "note": "+1 is never the stable charge.", "r²SCAN": 0.06}, {"member": "(+1/0)", "note": "+1 is never the stable charge. HSE06's, DD-r²SCAN's and HISS's rest on an extended curve."}]}]}